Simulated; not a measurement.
{"material": "amorphous Ti₀.₆Sc₀.₄O₁.₈ on InAs", "family": "amorphous insulators on silicon, germanium and other cubic channels", "design": {"channel": "InAs", "host": "Ti", "guest": "Sc", "share": 0.4, "nitrogen": 0}, "what": "one cell of amorphous Ti₀.₆Sc₀.₄O₁.₈", "formula": "Sc16Ti24O72", "method": "Quenched from the melt with the learned potential PET-MAD, which also gave the vibrations, and relaxed with its cell in r²SCAN (our DFT code). The gap with vibrations is from one snapshot, so its difference from the gap at rest is noisy. A gap is at Γ. It passes over one filled level for every 20 anions, and up to as many empty ones that are spread over fewer than ten atoms. The optical permittivity is from r²SCAN in VASP.", "check_against_measurements": {"summary": "This method failed its check, against internal photoemission from one group on 12 channels and photoemission from seven groups on silicon. Between channels, a change in the insulator's conduction edge over the channel's valence edge was 0.68 eV off (root mean square), where 0.5 was allowed and predicting no change gives 0.70. A change of insulator was 0.69 eV off for electrons, against 0.64, and 0.87 for holes, against 0.92. Without silica, both were about twice as far off as predicting no change. Against internal photoemission, the conduction edges of insulators other than silica lay 0.5 eV too low on silicon, on average, and 0.5 eV too high on germanium. Barriers for holes were 0.7 eV too high on average, and Al₂O₃'s and HfO₂'s on silicon 0.9 to 2.3 eV too high. Nine of the alloy channels weren't compared, SiGe among them. The channel's gap, which the barrier for electrons subtracts, is unchecked, as are the density, the permittivity and the bonds.", "properties": {}}, "caveats": ["By our own rule, a cell is partly crystallised if its cations' strongest Bragg peak is over half a perfect crystal's. Glassy ones have 0.15 to 0.4 of it, and some lie between.", "The hybrid's gaps of these glasses can miss those of real films by about 2 eV either way. Silica's is 9.9 eV against a measured 8.9 (Afanas'ev and Stesmans, 2000)."], "quench_ps": 14.4, "partly_crystallised": false, "density_g_cm3": 3.469, "optical_permittivity_zz": 4.397, "gap_ev": {"r2scan": 3.546, "hse06": 4.776, "dielectric_dependent_pbe0": 5.324, "dielectric_dependent_pbe0_with_vibrations": 5.021}, "cations": {"Sc": {"anions_around": 5.812, "median_bond_angstrom": 2.126}, "Ti": {"anions_around": 5.333, "median_bond_angstrom": 1.93}}, "largest_force_left_ev_angstrom": 0.038, "structure_from_learned_potential": {"lattice_angstrom": [[11.311, 0.0, 0.0], [0.0, 11.311, 0.0], [0.0, 0.0, 11.311]], "sites_fractional": [["Sc", 0.2163, 0.1067, 0.5973], ["O", 0.0952, 0.0385, 0.9046], ["Ti", 0.7946, 0.9564, 0.6954], ["O", 0.7186, 0.3467, 0.6831], ["Ti", 0.4864, 0.1599, 0.5162], ["Sc", 0.7167, 0.1796, 0.3826], ["Sc", 0.2718, 0.496, 0.786], ["O", 0.1193, 0.967, 0.5736], ["O", 0.4017, 0.5406, 0.6635], ["O", 0.5215, 0.859, 0.3949], ["O", 0.1198, 0.3209, 0.256], ["Ti", 0.7409, 0.2244, 0.0485], ["Ti", 0.8254, 0.2511, 0.7772], ["O", 0.6356, 0.0972, 0.5312], ["O", 0.829, 0.859, 0.8069], ["O", 0.8235, 0.0976, 0.0543], ["O", 0.284, 0.527, 0.1481], ["Ti", 0.5162, 0.4591, 0.9723], ["O", 0.4906, 0.7378, 0.8124], ["Sc", 0.4598, 0.5767, 0.1991], ["O", 0.0385, 0.8319, 0.3502], ["O", 0.2314, 0.7843, 0.0519], ["Sc", 0.515, 0.2981, 0.207], ["Ti", 0.533, 0.0056, 0.0357], ["O", 0.8458, 0.5536, 0.8517], ["O", 0.0506, 0.7258, 0.5771], ["O", 0.1308, 0.3889, 0.8196], ["O", 0.106, 0.1956, 0.4402], ["O", 0.2046, 0.9848, 0.1756], ["O", 0.0844, 0.2161, 0.6755], ["Ti", 0.7804, 0.4419, 0.1914], ["Ti", 0.1082, 0.1868, 0.8582], ["O", 0.3274, 0.8875, 0.8576], ["O", 0.8626, 0.9182, 0.552], ["O", 0.4887, 0.3095, 0.582], ["Ti", 0.9552, 0.6992, 0.266], ["Sc", 0.8258, 0.9917, 0.1937], ["O", 0.9204, 0.1287, 0.2751], ["Ti", 0.3692, 0.7836, 0.4417], ["O", 0.4569, 0.835, 0.0566], ["O", 0.4024, 0.0527, 0.6163], ["O", 0.7099, 0.2825, 0.2208], ["Ti", 0.0174, 0.8676, 0.5114], ["Sc", 0.6742, 0.9163, 0.4729], ["O", 0.256, 0.6245, 0.9032], ["O", 0.9508, 0.2497, 0.8916], ["Sc", 0.2275, 0.9686, 0.9953], ["Ti", 0.2313, 0.2828, 0.375], ["Ti", 0.733, 0.7383, 0.1276], ["Ti", 0.6931, 0.6206, 0.4854], ["O", 0.8344, 0.1104, 0.7152], ["Sc", 0.4309, 0.4585, 0.4879], ["O", 0.4921, 0.1578, 0.812], ["O", 0.7308, 0.0112, 0.3388], ["Ti", 0.3734, 0.7566, 0.9421], ["Ti", 0.0632, 0.3759, 0.6645], ["Sc", 0.9621, 0.431, 0.9208], ["O", 0.404, 0.3751, 0.8403], ["Ti", 0.1144, 0.5955, 0.5093], ["O", 0.9104, 0.4014, 0.2787], ["O", 0.7448, 0.7528, 0.4305], ["O", 0.5879, 0.9472, 0.8957], ["O", 0.3207, 0.1525, 0.4451], ["O", 0.8325, 0.3811, 0.052], ["O", 0.7064, 0.7031, 0.9826], ["O", 0.0903, 0.483, 0.0325], ["O", 0.2681, 0.4034, 0.4672], ["O", 0.0881, 0.6787, 0.1839], ["O", 0.973, 0.6007, 0.3937], ["O", 0.4558, 0.5979, 0.0085], ["O", 0.3799, 0.7376, 0.2627], ["O", 0.8744, 0.8233, 0.1794], ["O", 0.9183, 0.3948, 0.7276], ["O", 0.6007, 0.6919, 0.2157], ["Ti", 0.8762, 0.4515, 0.4431], ["O", 0.8151, 0.5393, 0.573], ["O", 0.832, 0.6072, 0.1831], ["Ti", 0.9853, 0.25, 0.3399], ["Ti", 0.1834, 0.6093, 0.0587], ["O", 0.2044, 0.2345, 0.986], ["O", 0.4683, 0.9975, 0.2084], ["O", 0.6389, 0.9027, 0.6679], ["O", 0.6018, 0.4522, 0.1151], ["O", 0.4069, 0.7999, 0.6024], ["O", 0.326, 0.2391, 0.2367], ["O", 0.8546, 0.2847, 0.4532], ["O", 0.7045, 0.2512, 0.8867], ["O", 0.5238, 0.6228, 0.4903], ["O", 0.4647, 0.4435, 0.3131], ["O", 0.6133, 0.4722, 0.8393], ["Sc", 0.6712, 0.7836, 0.8354], ["Ti", 0.5161, 0.8406, 0.2284], ["O", 0.0321, 0.4289, 0.5059], ["O", 0.6604, 0.8995, 0.137], ["O", 0.7268, 0.5033, 0.3725], ["O", 0.5364, 0.2022, 0.3612], ["Sc", 0.3258, 0.0597, 0.2805], ["O", 0.6601, 0.6478, 0.6781], ["Sc", 0.1988, 0.8213, 0.2398], ["Sc", 0.4658, 0.9562, 0.7493], ["Ti", 0.3669, 0.2116, 0.8996], ["Sc", 0.5597, 0.3125, 0.7542], ["O", 0.5901, 0.156, 0.0759], ["O", 0.2841, 0.9044, 0.3861], ["O", 0.2642, 0.1602, 0.7828], ["O", 0.251, 0.6611, 0.4466], ["Sc", 0.2331, 0.3488, 0.1159], ["O", 0.4163, 0.3351, 0.0495], ["O", 0.3818, 0.0695, 0.998], ["Ti", 0.49, 0.6704, 0.6607], ["Ti", 0.7554, 0.5083, 0.7358], ["O", 0.1582, 0.5258, 0.6503]]}, "structure_after_r2scan": {"lattice_angstrom": [[11.321, -0.072, 0.061], [-0.072, 11.275, 0.002], [0.061, 0.002, 11.327]], "sites_fractional": [["Sc", 0.2161, 0.1047, 0.596], ["O", 0.0952, 0.0372, 0.9068], ["Ti", 0.7945, 0.9574, 0.6922], ["O", 0.7206, 0.3486, 0.6829], ["Ti", 0.485, 0.1596, 0.5161], ["Sc", 0.7146, 0.1822, 0.3837], ["Sc", 0.2738, 0.494, 0.7857], ["O", 0.1165, 0.9651, 0.5746], ["O", 0.4035, 0.5378, 0.6634], ["O", 0.5207, 0.8597, 0.3923], ["O", 0.1221, 0.3242, 0.259], ["Ti", 0.7396, 0.2262, 0.0469], ["Ti", 0.8277, 0.2513, 0.7752], ["O", 0.6333, 0.0978, 0.5308], ["O", 0.8282, 0.861, 0.8043], ["O", 0.8188, 0.0981, 0.0535], ["O", 0.2806, 0.5281, 0.1502], ["Ti", 0.5184, 0.4602, 0.9752], ["O", 0.4908, 0.7363, 0.8125], ["Sc", 0.4559, 0.5769, 0.1999], ["O", 0.0378, 0.8314, 0.3514], ["O", 0.2322, 0.782, 0.0519], ["Sc", 0.5143, 0.2994, 0.2078], ["Ti", 0.5305, 0.0096, 0.0374], ["O", 0.848, 0.5521, 0.8517], ["O", 0.0433, 0.725, 0.5805], ["O", 0.132, 0.3868, 0.8185], ["O", 0.1058, 0.1934, 0.4393], ["O", 0.2075, 0.9812, 0.1751], ["O", 0.0868, 0.215, 0.6755], ["Ti", 0.7823, 0.4409, 0.1917], ["Ti", 0.1081, 0.1852, 0.8581], ["O", 0.3298, 0.8868, 0.8579], ["O", 0.86, 0.9176, 0.5482], ["O", 0.4912, 0.3085, 0.5841], ["Ti", 0.9525, 0.7008, 0.2666], ["Sc", 0.8251, 0.993, 0.1938], ["O", 0.9237, 0.1298, 0.2713], ["Ti", 0.3687, 0.7851, 0.4409], ["O", 0.4549, 0.837, 0.0576], ["O", 0.3998, 0.0511, 0.6161], ["O", 0.71, 0.2827, 0.2214], ["Ti", 0.0146, 0.866, 0.5118], ["Sc", 0.6726, 0.9156, 0.4712], ["O", 0.2595, 0.6213, 0.9049], ["O", 0.9512, 0.2483, 0.8895], ["Sc", 0.2272, 0.965, 0.9947], ["Ti", 0.2321, 0.2817, 0.3764], ["Ti", 0.7322, 0.7394, 0.1281], ["Ti", 0.6953, 0.6194, 0.486], ["O", 0.836, 0.1127, 0.7081], ["Sc", 0.4333, 0.4551, 0.4903], ["O", 0.4918, 0.1549, 0.8112], ["O", 0.7299, 0.014, 0.339], ["Ti", 0.3746, 0.7549, 0.9415], ["Ti", 0.0664, 0.3754, 0.6624], ["Sc", 0.9648, 0.4306, 0.9179], ["O", 0.4045, 0.372, 0.8407], ["Ti", 0.1108, 0.5976, 0.5115], ["O", 0.912, 0.4024, 0.278], ["O", 0.7441, 0.7525, 0.4259], ["O", 0.5877, 0.9486, 0.898], ["O", 0.3203, 0.1506, 0.445], ["O", 0.8339, 0.3812, 0.0511], ["O", 0.7082, 0.7058, 0.9824], ["O", 0.0911, 0.4802, 0.0311], ["O", 0.2705, 0.3962, 0.4766], ["O", 0.0847, 0.6796, 0.1827], ["O", 0.9714, 0.6008, 0.3931], ["O", 0.4582, 0.5991, 0.0118], ["O", 0.378, 0.7366, 0.2643], ["O", 0.8736, 0.8247, 0.1801], ["O", 0.9213, 0.3947, 0.726], ["O", 0.5979, 0.6924, 0.2139], ["Ti", 0.8776, 0.452, 0.4426], ["O", 0.8181, 0.5415, 0.5727], ["O", 0.8291, 0.608, 0.1858], ["Ti", 0.9866, 0.2506, 0.3401], ["Ti", 0.1818, 0.6087, 0.0595], ["O", 0.2054, 0.2359, 0.9842], ["O", 0.4703, 0.9994, 0.2082], ["O", 0.6384, 0.9054, 0.6687], ["O", 0.6044, 0.4518, 0.1156], ["O", 0.4088, 0.7961, 0.6], ["O", 0.3253, 0.2381, 0.2362], ["O", 0.8555, 0.2836, 0.452], ["O", 0.7059, 0.2496, 0.8845], ["O", 0.5275, 0.6194, 0.4908], ["O", 0.4613, 0.4433, 0.3133], ["O", 0.6133, 0.4722, 0.8392], ["Sc", 0.6687, 0.7878, 0.8376], ["Ti", 0.5155, 0.8406, 0.2251], ["O", 0.0334, 0.4294, 0.5045], ["O", 0.6611, 0.8999, 0.1377], ["O", 0.7269, 0.4993, 0.3754], ["O", 0.5351, 0.204, 0.3619], ["Sc", 0.326, 0.0592, 0.2802], ["O", 0.6619, 0.6498, 0.6776], ["Sc", 0.1989, 0.8188, 0.2417], ["Sc", 0.4674, 0.9641, 0.7523], ["Ti", 0.3642, 0.2115, 0.8976], ["Sc", 0.5618, 0.3115, 0.755], ["O", 0.5864, 0.1624, 0.0753], ["O", 0.2832, 0.9052, 0.3867], ["O", 0.2642, 0.1575, 0.7825], ["O", 0.2459, 0.663, 0.4464], ["Sc", 0.2343, 0.3489, 0.1166], ["O", 0.4155, 0.341, 0.0528], ["O", 0.3807, 0.0704, 0.999], ["Ti", 0.492, 0.6697, 0.6596], ["Ti", 0.7574, 0.5102, 0.7352], ["O", 0.1587, 0.5271, 0.6512]]}, "run_times": ["r²SCAN and HSE06 on the channel's crystal in our DFT code (8 atoms): 52 s on 16 vCPUs (AMD EPYC).", "melt, quench and vibrations of the glass with PET-MAD, 6 runs (112 atoms): 1,436 to 2,249 s each on 4 vCPUs (AMD EPYC, Intel Xeon).", "r²SCAN relaxation of the glass in our DFT code, 6 runs (112 atoms): 162 to 376 s each on 16 vCPUs (AMD EPYC, Intel Xeon).", "levels of the glass in our DFT code, once with HSE06 and twice with dielectric-dependent PBE0, 6 runs (112 atoms): 349 to 673 s each on 16 vCPUs (AMD EPYC, Intel Xeon).", "melt and quench of the insulator on the channel with PET-MAD, 10 runs (254 atoms): 807 to 1,622 s each on 16 vCPUs (AMD EPYC, Intel Xeon).", "r²SCAN relaxation of the stack in our DFT code, 10 runs (254 atoms): 302 to 685 s each on 16 vCPUs (AMD EPYC, Intel Xeon)."]}